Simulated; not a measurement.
{"formula": "ScCoPtAl", "space_group": "F-43m", "property": "orbital make-up of the electronic states", "method": {"name": "r²SCAN, with Löwdin's projections of the states", "program": "our DFT code", "known_error": "In our tests on 61 crystals, our DFT code and VASP agreed within 0.05 eV on a centre and 1 point on a share nine times in ten, but another choice of orbitals often changes a share by 10 to 60% of itself, and typically moves a centre by 0.1 eV, or by 0.3 for an early metal's d and 0.7 for a metal's p."}, "notes": ["Our DFT code projects the states on free atoms' orbitals, made orthogonal by Löwdin's method, and our own script averages over energy, so counts and shares are approximate.", "A shell's centre is the mean energy of the middle 80% of its filled states, over all its element's atoms, and its marks are the means around their 10% and 90% points. Its count includes its share of the bonds, so a formally empty shell has one too.", "Energies are from the Fermi level, and states are counted down to −12 eV, or −17 for Sc 3d and Al 3p. A shell may have gaps between its marks, so its centre is a mean and needn't be a level. Weight in a distant band can pull a mark far out, and the centre too.", "Densities of states are of both spins, and are converged to about 5%, except beside narrow peaks and in dips. Those at the Fermi level are averaged over about 0.1 eV, so beside a steep edge they take in its tail.", "The rest of the states lies in shells that aren't named, such as most elements' outer s, or in no orbital, as between the atoms. Most metals' empty p shells aren't projected on, so their neighbours' counts and shares take in part of that weight.", "The d shell of Sc is wide enough to take in part of the neighbours' states, so its weight in the filled states and at the Fermi level can be too high.", "These states are calculated without spin–orbit coupling, which would split Pt 5d.", "The remaining notes are on the crystal's structure and ground state.", "r²SCAN puts the magnetic metals Cr, Fe and Co too low in energy beside many of their compounds, so one that has been made can seem unstable, most of all where that element is among its competing phases.", "r²SCAN can give a metal moments that are too large, or that the real one lacks, and can choose the wrong order."], "structure": {"cell": {"a": 6.199}, "sites": [["Sc", "4a", 0, 0, 0], ["Co", "4c", 0.25, 0.25, 0.25], ["Pt", "4d", 0.75, 0.75, 0.75], ["Al", "4b", 0.5, 0.5, 0.5]], "relaxed_in": "r²SCAN", "starting_structure": "a calculated one from the Open Quantum Materials Database"}, "values": {"filled_shells": {"Sc 3d": {"electrons_per_atom": 2.0, "centre_eV": -2.7, "lower_mark_eV": -5.7, "upper_mark_eV": -0.5}, "Co 3d": {"electrons_per_atom": 7.9, "centre_eV": -2.01, "lower_mark_eV": -3.7, "upper_mark_eV": -1.0}, "Pt 5d": {"electrons_per_atom": 8.9, "centre_eV": -4.17, "lower_mark_eV": -5.4, "upper_mark_eV": -2.4}, "Al 3p": {"electrons_per_atom": 2.6, "centre_eV": -3.4, "lower_mark_eV": -6.1, "upper_mark_eV": -0.7}}, "states_at_the_fermi_level_per_eV_per_atom": 0.28, "mean_states_per_eV_per_atom_in_ranges_from_the_fermi_level": {"−1.5 to 0 eV": 0.78, "−0.3 to 0 eV": 0.29, "0 to 0.3 eV": 0.27, "0 to 1.5 eV": 0.39}, "shares_at_the_fermi_level_percent": {"Sc 3d": 35, "Al 3p": 20, "Co 3d": 18, "Pt 5d": 11, "the rest": 16}, "states_at_the_fermi_level_per_eV_per_atom_of_its_element": {"Sc 3d": 0.39, "Co 3d": 0.2, "Pt 5d": 0.12, "Al 3p": 0.22}}, "ground_state": {"method": "r²SCAN", "program": "our DFT code", "energy_above_hull_meV_per_atom": 27, "magnetic_order": "antiferromagnetic"}, "notes_on_the_results": {"notes": ["Within 1.5 eV of the Fermi level the density of states, per eV and atom and averaged over about 0.1 eV, is highest (1.59) at the lower end of that range. Within 1.5 eV of the Fermi level it is lowest (0.25) at +0.40 eV."]}, "run_times": {"this_property": ["Our DFT code, r²SCAN single point with density of states (8 atoms, 384 k-points, 2,475-point k-mesh for the density of states, spin-polarised): 15 s on 16 vCPUs (AMD EPYC)."]}}